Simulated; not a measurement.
{"material": "amorphous SiO₂/largely crystalline HfO₂ with an oxide layer of 75% Ga and 25% Eu", "family": "dipole layers between amorphous silica and largely crystalline hafnia", "design": {"dopant": "Eu", "codopant": "Ga", "share": 75}, "added_cations_1e14_per_cm2": {"Eu": 1.81, "Ga": 5.44}, "method": "Learned potentials made this structure. NEP89 quenched the two films, and PET-MAD relaxed them, and then, with every mass set to 25 u, melted the middle of the stack at 5000 K, held it at 3200 K for 4.5 ps, cooled it to 1400 K in 9 ps and then to 100 K, and relaxed it. r²SCAN in VASP at 420 eV (PAW, Γ point, dipole correction) then relaxed it for up to 12 steps, towards 0.12 eV/Å. Atoms tagged 0 stayed where the potentials put them, and those tagged 2 moved as one body. A threshold shift is the vacuum step of a blank, which is the same stack with a layer of HfO₂, less this stack's. The learned potential is poor for open 4f shells, so it melted Y in place of Eu, and only the DFT relaxation tells the two apart. There Eu is trivalent, with its 4f electrons held in the core, so their levels are left out of the gap. Our DFT code has no PAW file of Eu, Gd or Yb with 4f in the core, so VASP calculated these cells. The undoped ones are our DFT code's.", "check_against_measurements": "This method missed its check: for six elements, differences between mean shifts were 0.32 V off, where 0.25 was allowed and predicting no change gives 0.44. That supports a large change's direction, and not its size. The other quantities are unchecked. No measured shift was compared for Eu. No measured shift was compared for Ga.", "limits": "There is no silicon channel, gate metal or fixed charge, and the layer was put at the interface by hand. The potentials have no explicit long-range electrostatics. PET-MAD's energies favour large dipoles more than r²SCAN's do, so it probably exaggerates differences between layers. The slab's free faces can set its gap. The melt's height is fixed by an assumed volume for each oxide, which the added thickness mostly repeats.", "note": "This is one small glass. Its step scatters from glass to glass by 0.6 to 1.2 V, depending on the layer, so only the mean of many is a prediction. A state's shares are of its weight inside VASP's PAW spheres, and another division would give other shares.", "zero_of_the_shifts": "The blank only adds HfO₂ to HfO₂, which should shift nothing, yet its vacuum step lies 0.26 ± 0.05 V from that of the stack with no layer, for an unknown cause. So the zero of these shifts is unsure by about that much, and those from the blank were mostly more negative than the measured ones. This layer's mean shift is negative from the blank and positive from the stack with no layer, so the calculation doesn't show which way it moves a threshold.", "threshold_shift_of_all_cells_V": {"mean": -0.096, "standard_error": 0.076, "cells": 128, "mean_from_the_stack_with_no_layer": 0.169}, "r2SCAN": {"vacuum_step_hafnia_less_silica_eV": -1.458, "slab_gap_eV": 3.763, "highest_filled_state_shares": {"O": 0.92, "Si": 0.0, "Hf": 0.02, "Ga": 0.03, "Eu": 0.03}, "lowest_empty_state_shares": {"O": 0.15, "Si": 0.0, "Hf": 0.83, "Ga": 0.01, "Eu": 0.01}, "threshold_shift_V": 0.041, "largest_force_left_eV_per_angstrom": 0.113, "dopants": {"Eu": {"effective_coordination_number": 4.54, "oxygen_bond_angstrom": 2.288, "share_of_its_oxygens_on_Si": 0.4, "share_of_its_oxygens_on_Hf": 0.5}, "Ga": {"effective_coordination_number": 4.01, "oxygen_bond_angstrom": 1.857, "share_of_its_oxygens_on_Si": 0.52, "share_of_its_oxygens_on_Hf": 0.43}}, "Si_O_Si_bridges": 41, "oxygens_on_one_Si": 14, "O_O_bonds": 0}, "structure_from_the_learned_potentials": {"cell_angstrom": [10.5, 10.5, 29.0], "elements": "O O O O O O Si O O O O O Si Si O O Si O O Si O O Si Si O O O Si O Si Si O O O O O Si O O O Si O O Si Si Si O Si Si Si Si Si O O Si Si O O O O O Si O O Si O O O O O O O Hf O Hf Hf O Hf Hf Hf O Hf O O O O O O O Hf Hf O Hf Hf O O O O Hf O O O Hf O O O O Hf O O O O O Hf O O O Hf Hf Hf O Hf O O O Hf Hf O O O O O O O O O O Hf Hf O O O Hf O O Ga O Ga O Ga O Ga Eu O Ga O O Eu O O O O O Ga", "tags": "11011101000011110100001111110101011001101010001011111001111110011000000121112121222212212121211121221121211211122111211112222122112212222121112211111111111111111111", "positions_angstrom": [[9.575, 2.55, 11.89], [2.182, 0.442, 13.141], [5.738, 10.232, 6.421], [1.262, 9.668, 16.24], [5.936, 9.095, 12.69], [4.846, 1.799, 10.405], [6.43, 6.566, 7.649], [1.445, 5.168, 11.461], [1.25, 0.537, 7.534], [0.655, 1.933, 5.413], [3.642, 8.702, 6.859], [6.142, 5.999, 9.171], [5.008, 3.223, 13.6], [5.34, 7.177, 10.029], [10.087, 1.218, 9.187], [8.508, 9.026, 11.71], [0.728, 7.141, 8.05], [2.288, 1.966, 9.522], [9.621, 7.134, 5.503], [8.644, 1.46, 8.388], [10.139, 5.967, 7.807], [3.02, 0.403, 5.741], [4.676, 7.984, 12.731], [9.352, 1.882, 16.092], [6.286, 8.524, 10.206], [7.074, 3.206, 11.434], [9.993, 6.924, 11.938], [3.787, 6.361, 15.096], [0.461, 9.756, 5.308], [6.977, 9.378, 11.401], [0.999, 1.764, 8.57], [4.938, 6.87, 11.552], [2.16, 6.698, 7.398], [0.721, 6.941, 9.681], [9.426, 4.774, 10.53], [4.944, 6.432, 6.935], [1.363, 0.512, 5.917], [8.138, 2.654, 9.368], [10.081, 1.891, 14.609], [7.773, 0.113, 8.162], [3.592, 0.991, 9.735], [8.379, 9.39, 5.992], [6.156, 4.055, 14.352], [7.14, 9.61, 7.049], [4.124, 10.233, 6.798], [3.674, 7.267, 7.57], [5.682, 1.775, 13.022], [10.28, 2.947, 6.398], [0.152, 5.912, 10.863], [9.952, 8.497, 12.326], [2.248, 9.799, 12.031], [8.61, 3.358, 10.793], [4.296, 9.611, 14.9], [0.056, 8.493, 7.454], [9.87, 8.713, 6.002], [6.128, 1.858, 11.417], [3.184, 8.55, 12.534], [3.064, 10.309, 10.703], [9.959, 8.702, 13.907], [2.969, 5.188, 14.409], [9.251, 4.3, 13.786], [9.252, 5.818, 6.451], [8.962, 2.128, 6.936], [6.952, 0.48, 11.153], [10.116, 3.028, 13.363], [9.746, 4.379, 5.807], [3.961, 7.389, 9.165], [6.796, 8.162, 7.712], [7.65, 5.815, 6.856], [4.055, 0.388, 8.292], [0.745, 3.134, 7.714], [0.751, 9.27, 11.675], [5.048, 6.69, 22.162], [6.753, 4.533, 18.081], [5.125, 0.461, 18.393], [8.502, 5.623, 18.217], [5.047, 2.806, 23.635], [6.747, 8.317, 19.58], [3.297, 4.102, 23.265], [1.512, 0.344, 17.869], [1.548, 2.806, 23.637], [6.799, 9.353, 23.262], [10.298, 0.323, 21.877], [6.797, 2.852, 21.68], [6.835, 1.723, 18.32], [5.05, 8.058, 23.633], [5.047, 10.498, 23.687], [4.956, 4.229, 19.867], [3.296, 2.851, 21.68], [1.364, 5.863, 18.317], [3.298, 9.352, 23.262], [8.464, 9.46, 19.926], [6.795, 4.102, 23.265], [10.328, 3.09, 19.465], [4.995, 9.441, 19.842], [5.037, 1.718, 20.062], [3.298, 0.324, 21.873], [8.332, 3.088, 16.2], [8.546, 6.688, 22.163], [10.301, 8.102, 21.676], [8.058, 5.886, 16.026], [8.752, 1.701, 20.004], [10.298, 9.35, 23.264], [1.381, 1.75, 19.905], [3.299, 5.575, 21.876], [4.82, 7.105, 14.063], [5.163, 1.201, 16.476], [1.547, 6.688, 22.161], [3.267, 1.476, 18.292], [1.277, 3.17, 13.368], [8.588, 4.214, 19.747], [8.548, 8.057, 23.634], [8.547, 10.499, 23.692], [6.776, 3.182, 19.625], [3.495, 9.524, 17.751], [10.193, 1.832, 17.592], [10.298, 2.85, 21.683], [8.396, 0.405, 18.457], [10.239, 8.409, 19.57], [3.278, 3.012, 19.586], [1.601, 9.451, 19.501], [5.049, 1.439, 22.162], [3.299, 8.101, 21.678], [1.547, 5.248, 23.688], [5.047, 5.248, 23.689], [5.014, 5.586, 18.334], [1.548, 1.438, 22.164], [8.549, 2.807, 23.638], [5.003, 6.081, 16.226], [3.699, 3.966, 17.639], [8.544, 5.248, 23.691], [6.796, 5.574, 21.875], [1.341, 6.954, 19.991], [6.801, 8.103, 21.677], [1.547, 8.056, 23.632], [6.8, 0.326, 21.875], [1.548, 10.497, 23.69], [3.317, 8.328, 19.523], [10.297, 4.102, 23.267], [6.712, 7.036, 17.975], [5.102, 6.917, 19.996], [8.544, 6.917, 19.896], [8.55, 1.439, 22.166], [10.295, 5.574, 21.877], [3.223, 6.688, 18.28], [2.509, 4.536, 12.751], [8.584, 0.432, 16.198], [2.981, 9.064, 15.944], [10.096, 9.824, 18.082], [6.617, 7.078, 16.036], [4.172, 3.853, 12.373], [3.77, 2.452, 16.506], [9.641, 8.824, 15.927], [10.24, 7.169, 17.857], [2.134, 1.758, 14.32], [3.852, 2.64, 14.624], [2.075, 1.675, 16.148], [6.132, 10.459, 14.907], [10.28, 4.594, 17.922], [2.658, 7.287, 15.778], [1.642, 4.293, 19.566], [7.292, 8.628, 15.466], [6.772, 9.716, 18.044], [7.857, 4.356, 14.975]]}, "structure_after_r2SCAN": {"cell_angstrom": [10.5, 10.5, 29.0], "elements": "O O O O O O Si O O O O O Si Si O O Si O O Si O O Si Si O O O Si O Si Si O O O O O Si O O O Si O O Si Si Si O Si Si Si Si Si O O Si Si O O O O O Si O O Si O O O O O O O Hf O Hf Hf O Hf Hf Hf O Hf O O O O O O O Hf Hf O Hf Hf O O O O Hf O O O Hf O O O O Hf O O O O O Hf O O O Hf Hf Hf O Hf O O O Hf Hf O O O O O O O O O O Hf Hf O O O Hf O O Ga O Ga O Ga O Ga Eu O Ga O O Eu O O O O O Ga", "tags": "11011101000011110100001111110101011001101010001011111001111110011000000121112121222212212121211121221121211211122111211112222122112212222121112211111111111111111111", "positions_angstrom": [[9.301, 2.583, 11.862], [1.979, 0.419, 12.984], [5.738, 10.232, 6.421], [0.73, 9.633, 16.219], [5.708, 9.075, 12.686], [4.712, 1.73, 10.445], [6.43, 6.566, 7.649], [1.146, 5.027, 11.344], [1.25, 0.537, 7.534], [0.655, 1.933, 5.413], [3.642, 8.702, 6.859], [6.142, 5.999, 9.171], [4.641, 3.222, 13.573], [5.314, 7.152, 10.039], [10.077, 1.253, 9.194], [8.329, 9.015, 11.733], [0.728, 7.141, 8.05], [2.265, 1.972, 9.523], [9.621, 7.134, 5.503], [8.644, 1.46, 8.388], [10.139, 5.967, 7.807], [3.02, 0.403, 5.741], [4.485, 7.932, 12.687], [8.83, 1.833, 16.031], [6.181, 8.542, 10.214], [6.849, 3.234, 11.373], [9.766, 6.881, 11.843], [3.344, 6.38, 14.991], [0.461, 9.756, 5.308], [6.807, 9.388, 11.448], [0.999, 1.764, 8.57], [4.884, 6.816, 11.553], [2.16, 6.698, 7.398], [0.642, 6.948, 9.677], [9.169, 4.795, 10.423], [4.944, 6.432, 6.935], [1.363, 0.512, 5.917], [8.012, 2.601, 9.342], [9.572, 1.843, 14.56], [7.773, 0.113, 8.162], [3.507, 0.932, 9.722], [8.379, 9.39, 5.992], [5.731, 4.145, 14.3], [7.14, 9.61, 7.049], [4.124, 10.233, 6.798], [3.674, 7.267, 7.57], [5.447, 1.824, 13.049], [10.28, 2.947, 6.398], [-0.067, 5.886, 10.761], [9.761, 8.434, 12.292], [2.06, 9.729, 11.923], [8.387, 3.382, 10.737], [3.831, 9.635, 14.868], [0.056, 8.493, 7.454], [9.87, 8.713, 6.002], [5.957, 1.865, 11.462], [2.999, 8.478, 12.416], [2.882, 10.221, 10.592], [9.75, 8.566, 13.878], [2.604, 5.187, 14.267], [8.898, 4.301, 13.805], [9.252, 5.818, 6.451], [8.962, 2.128, 6.936], [6.809, 0.496, 11.273], [9.746, 3.013, 13.374], [9.746, 4.379, 5.807], [3.961, 7.389, 9.165], [6.796, 8.162, 7.712], [7.65, 5.815, 6.856], [4.055, 0.388, 8.292], [0.745, 3.134, 7.714], [0.554, 9.198, 11.63], [4.409, 6.658, 22.082], [6.123, 4.511, 18.037], [4.506, 0.424, 18.368], [7.882, 5.573, 18.197], [4.408, 2.774, 23.555], [6.125, 8.288, 19.505], [2.658, 4.07, 23.185], [0.916, 0.31, 17.819], [0.909, 2.775, 23.558], [6.16, 9.322, 23.183], [9.659, 0.292, 21.797], [6.158, 2.821, 21.601], [6.234, 1.674, 18.322], [4.411, 8.027, 23.553], [4.408, 10.467, 23.607], [4.31, 4.205, 19.796], [2.656, 2.82, 21.6], [0.757, 5.794, 18.316], [2.658, 9.321, 23.183], [7.841, 9.405, 19.832], [6.156, 4.071, 23.185], [9.704, 3.036, 19.426], [4.385, 9.406, 19.804], [4.398, 1.701, 20.005], [2.658, 0.293, 21.793], [7.794, 3.031, 16.139], [7.906, 6.657, 22.083], [9.662, 8.071, 21.596], [7.565, 5.872, 16.029], [8.185, 1.626, 19.929], [9.659, 9.318, 23.184], [0.762, 1.716, 19.871], [2.66, 5.543, 21.796], [4.52, 7.102, 14.067], [4.596, 1.197, 16.494], [0.908, 6.657, 22.081], [2.644, 1.44, 18.258], [0.902, 3.116, 13.396], [7.945, 4.147, 19.692], [7.909, 8.026, 23.554], [7.908, 10.468, 23.612], [6.123, 3.165, 19.564], [2.944, 9.479, 17.707], [9.682, 1.796, 17.513], [9.659, 2.818, 21.603], [7.785, 0.351, 18.385], [9.638, 8.378, 19.507], [2.646, 2.98, 19.534], [1.008, 9.4, 19.423], [4.41, 1.408, 22.082], [2.66, 8.07, 21.598], [0.908, 5.216, 23.608], [4.408, 5.217, 23.61], [4.387, 5.564, 18.27], [0.908, 1.407, 22.085], [7.91, 2.776, 23.558], [4.45, 6.047, 16.2], [3.044, 3.963, 17.596], [7.905, 5.217, 23.611], [6.157, 5.543, 21.795], [0.728, 6.917, 19.95], [6.162, 8.072, 21.597], [0.908, 8.025, 23.552], [6.161, 0.295, 21.795], [0.909, 10.466, 23.61], [2.717, 8.289, 19.448], [9.657, 4.071, 23.187], [6.116, 7.006, 17.924], [4.467, 6.889, 19.916], [7.923, 6.874, 19.846], [7.91, 1.408, 22.086], [9.656, 5.543, 21.797], [2.582, 6.659, 18.194], [2.155, 4.425, 12.672], [8.033, 0.397, 16.156], [2.471, 9.083, 15.868], [9.514, 9.8, 18.05], [6.076, 7.035, 15.974], [3.82, 3.759, 12.297], [3.219, 2.448, 16.474], [9.133, 8.651, 15.88], [9.664, 7.122, 17.828], [1.807, 1.661, 14.227], [3.479, 2.615, 14.58], [1.59, 1.596, 16.04], [5.714, 10.493, 14.927], [9.658, 4.553, 17.931], [2.182, 7.316, 15.573], [1.022, 4.246, 19.557], [6.827, 8.563, 15.413], [6.144, 9.69, 17.971], [7.444, 4.36, 14.93]]}, "run_times": ["melt and quench of 2 cells with the learned potential PET-MAD, 64 runs (164 atoms): 3,142 to 5,667 s each on 4 vCPUs (AMD EPYC).", "r²SCAN relaxation in VASP, 128 runs (164 atoms): 1,102 to 7,473 s each on 16 vCPUs (AMD EPYC, Intel Xeon).", "HSE06 single point in VASP, 4 runs (164 atoms): 1,458 to 1,995 s each on 16 vCPUs (AMD EPYC, Intel Xeon)."]}